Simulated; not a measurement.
{"defect": "a vacancy of O", "place": "5.7 Å from the electrode's outer plane at interface 1, in the amorphous HfO₂", "stack": "amorphous HfO₂ between TaN(001) electrodes with 4.8 more O per nm²", "series": ["A vacancy of O, in a stack of amorphous HfO₂ between TaN(001) electrodes with 4.8 more O per nm², by its depth"], "model": "The clean cell has 313 atoms and an area of 126 Å², with sides of 11.2 and 11.2 Å. It repeats the electrode and the oxide with no vacuum, so it's a shorted capacitor with two interfaces, whose outer planes of metal are 19.8 Å apart. The electrode is 5 atomic planes of stoichiometric rock-salt TaN(001). It has r²SCAN's lattice. The oxide has 6 O atoms beyond its formula for each interface. So thin a glass lies partly in layers along the electrodes. The learned potential PET-MAD melted the oxide and cooled it over 19 ps to its bulk's density, with springs that kept the electrode whole and the layers from mixing. r²SCAN took the lowest of 3 such stacks, tried 14 local disturbances on it (none of the last round lowered it by over 0.06 eV), and relaxed its atoms and period. It is one model, and a real interface has many structures. A barrier comes from a straight line through the oxide's inner potentials, extended towards the metal, though in a glass they can bend. ", "method": "Plane-wave PAW DFT, with waves that fade out about a cutoff of 510 eV and end at 561, a shifted 2×2×1 k-mesh and 0.2 eV of Gaussian smearing, extrapolated to none. The meta-GGA r²SCAN and the screened hybrid HSE06 each relaxed all the atoms, and the meta-GGA LAK is a single point on r²SCAN's structures. Each functional's last run had a search for lower electronic states, and a free spin unless a note says otherwise. A hybrid gives the oxide the widest gap of these, and is the least suited to the metal. The learned potential PET-MAD relaxed 9 starts at this site. r²SCAN relaxed 1 of the resulting forms and the unrelaxed site, and then the lowest with its ions moved as for a higher and a lower charge. HSE06 began from r²SCAN's lowest, from any near rival of another charge, from the unrelaxed site, and with those moves if a level lay near the Fermi level. Before r²SCAN's lowest form was chosen, another learned potential relaxed 64 distortions of the best so far, which gave no new form to try. The lattice is the clean stack's. Every formation energy includes r²SCAN's step to a 4×4×1 mesh, which is +0.00 eV. The oxide's band edges are its bulk's in the same functional, lined up by the potential at its inner atoms. A glass's lie in the tails of its bands. The cell is neutral, so any charge on the defect comes from the electrodes, whose Fermi level sets it. Every value is for this cell's 8.0 × 10¹³ defects per cm², with no correction to a lone defect. Inside the oxide that density favours smaller charges, lowers a positive defect's levels and raises a negative one's. No value has vibrations or temperature.", "known_errors": "Against 10 measured barriers for electrons, in stacks with stoichiometric interfaces, HSE06 was 1.34 eV off on average (42% of their size), mostly too low. That failed our check, as it did no better between like cases than predicting no change. Against 8 measured barriers for electrons, in stacks with oxidised interfaces, HSE06 was 0.80 eV off on average (25% of their size), mostly too low. That failed our check, as it did no better between like cases than predicting no change. A defect's shift of the barrier had the measured sign in 9 of 9 cases in HSE06, as a median over sites, though 7 of those medians were under 0.1 eV. No formation energy or size of a shift was checked. Where this model's barriers differ from a real gate's, a defect inside the oxide can take another charge there, and its energy differs by about its charge times that. In r²SCAN, doubling the cell's area (at one k-point) lowered the formation energies of charged defects inside the oxide by 0.07 to 0.21 eV in HfO₂ (four cases, averaging 3.5% of their mean size) and by 0.4 to 0.5 eV in SiO₂ (three, 23%). It moved two in amorphous Al₂O₃ by −0.1 and +0.7 eV, the second of which had rebuilt the small cell's glass, and two at an interface by up to 0.06 eV. A harder search, from other random starts, agreed within 0.02 eV in 22 of 23 sampled cases, and lowered one O vacancy in a glass by 1.4 eV (23%). Both used only PET-MAD. Further starts from another learned potential lowered 5 of 50 cases by over 0.1 eV, by a median of 0.4 eV (19%) and up to 4.8, and the method says whether this case had those. No search annealed, so a lower form can still be missed, above all in a glass.", "notes": ["It's only metastable here: a relaxation in which the vacancy hopped or its surroundings rebonded gave a lower formation energy, of about 4.76 eV in r²SCAN.", "In HSE06 the bonding also changed over 5 Å from the defect (Hf292–O307 and Ta130–O142), which is particular to this model, and the bands' shifts include that dipole.", "In LAK charge +1 is only 0.07 eV higher.", "In r²SCAN charge +1 is only 0.07 eV higher.", "In LAK the program warned that some Bader basins are unstable, as they can be in a metal, so those atoms' charges are less sure."], "conventions": "A formation energy exchanges atoms with O₂ molecules. Edges and peaks count from the Fermi level, and the near atoms' places from the defect, with z rising through the oxide from interface 1 to 2. The barrier runs from the Fermi level to the oxide's conduction edge, and HSE06's is for its own relaxed stack. The bands' shift fades towards a far electrode because the two are shorted. A peak is one in the density of Kohn–Sham states on the oxide's atoms near the defect, between −5 and +2.8 eV, and isn't a charge transition level. An orbital of both spins that lay wholly on those atoms would count as two states. The defect's charge state counts from the clean site, and is inferred from the count of electrons, the spin and the electrode's gain of Bader electrons, where those agree. Other charge states are given if they were found within 0.7 eV in r²SCAN, or 0.35 in HSE06. The electrode's gain is a tenth to four fifths of the charge, since the oxide's polarisation offsets part of it, and its outer layer can take part. The energy of moving this site's O atom elsewhere is the vacancy's formation energy plus that of the O in its new place, in a separate cell with r²SCAN's structure, so the two don't interact. A negative scavenging energy means that the electrode's interior would take it. An O that is added at the interface often takes another's site and pushes that one along it or into the oxide, so its energy depends on this model's structure.", "the_site_in_the_clean_stack_in_r²SCAN": [{"atom": "O265", "bonds_angstrom": ["Hf 2.03", "Hf 2.06", "Hf 2.15"], "bader_charge": -1.34}], "formation_energy_eV": {"HSE06": 6.1, "LAK": 6.49, "r²SCAN": 6.58}, "inferred_charge_state": {"HSE06": "+1", "LAK": "0", "r²SCAN": "0"}, "other_charge_states_found_eV_higher": {"HSE06": {"0": 0.22}, "LAK": {"+1": 0.07}, "r²SCAN": {"+1": 0.07}}, "scavenging_energies_eV": {"in a vacancy of N that the electrode already has": {"HSE06": 4.56, "LAK": 4.85, "r²SCAN": 4.68}}, "moving_its_O_to_the_nearer_interface_eV": {"HSE06": 2.91, "LAK": 3.1, "r²SCAN": 3.12}, "electron_barrier_of_the_clean_interface_eV": {"HSE06": 1.69, "LAK": 1.32, "r²SCAN": 1.32}, "agreement_of_the_functionals": {"formation_energy": "the same sign in all, with a spread of 0.48 eV, or 8% of its mean size"}, "relaxed_structure": {"HSE06": {"bonds_angstrom": {"Hf269": {"O134": 2.0, "O182": 2.09, "O191": 2.1, "O145": 2.21, "O257": 2.27, "O297": 2.27}, "Hf143": {"O198": 1.98, "O212": 1.98, "O221": 2.05, "O153": 2.1, "O183": 2.19}, "Hf223": {"O254": 2.0, "O198": 2.0, "O170": 2.04, "O145": 2.04, "O243": 2.14}}, "distances_across_the_vacancy_angstrom": {"Hf143–Hf223": {"now": 3.62, "clean": 3.3}, "Hf269–Hf223": {"now": 3.61, "clean": 3.31}, "Hf269–Hf143": {"now": 3.95, "clean": 3.89}}, "new_bonds_between_host_atoms_angstrom": {"Hf223–O243": 2.14, "Hf292–O307": 2.42}, "broken_bonds_angstrom": {"Ta130–O142": 2.98, "Hf173–O197": 3.12, "Hf189–O243": 3.27}, "largest_move_of_a_host_atom_angstrom": {"within 5 Å": 1.1, "beyond": 0.55}, "near_atoms_angstrom": {"Hf269": [1.43, -1.2, 0.73], "Hf143": [-1.17, 1.77, 0.43], "O198": [-0.77, 1.53, -1.49], "O170": [-1.03, -1.2, -1.75], "O145": [1.88, -0.64, -1.36], "Hf223": [0.34, 0.15, -2.43], "O212": [-2.37, 0.43, 1.26], "O221": [-0.13, 1.78, 2.19], "O257": [0.44, -0.76, 2.72], "O134": [2.53, 0.31, 1.46], "O238": [-1.46, -2.4, 1.07], "O182": [0.86, -2.96, -0.24], "Hf163": [-2.57, -1.67, -0.48], "Hf229": [-1.3, 0.16, 3.39], "O183": [-0.11, 3.65, 0.06], "Hf301": [1.87, 1.32, 2.94], "O138": [1.95, 2.9, -1.5], "O297": [1.36, -2.97, 2.16], "O191": [3.3, -2.12, 0.52], "O243": [0.49, 1.95, -3.59], "O254": [-0.57, -0.6, -4.05], "O153": [-2.25, 3.3, 1.38]}}, "r²SCAN": {"bonds_angstrom": {"Hf269": {"O134": 2.0, "O182": 2.14, "O191": 2.18, "O145": 2.2, "O257": 2.24, "O297": 2.28}, "Hf143": {"O212": 2.02, "O198": 2.03, "O221": 2.06, "O183": 2.2, "O153": 2.23}, "Hf223": {"O198": 1.99, "O145": 1.99, "O170": 2.0, "O254": 2.05}}, "distances_across_the_vacancy_angstrom": {"Hf143–Hf223": {"now": 3.3, "clean": 3.3}, "Hf269–Hf223": {"now": 3.31, "clean": 3.32}, "Hf269–Hf143": {"now": 3.82, "clean": 3.89}}, "largest_move_of_a_host_atom_angstrom": {"within 5 Å": 0.18, "beyond": 0.07}}}, "other_minima_without_the_electronic_search": {"HSE06": [{"eV_higher": 0.22}], "r²SCAN": [{"eV_higher": 0.07, "spin_in_the_oxide_muB": 1.0}]}, "electrons": {"HSE06": {"oxide_edges_nearest_the_defect_in_the_clean_stack_eV": {"valence": -3.9, "conduction": 1.65}, "those_edges_as_the_layer_of_defects_shifts_them_eV": {"valence": -4.06, "conduction": 1.49}, "peaks_that_it_adds_in_that_gap": [{"eV": -1.07, "state": "filled", "states_on_the_near_atoms": 0.9, "mostly_on": ["Hf269", "Hf143"]}, {"eV": 1.0, "state": "empty", "states_on_the_near_atoms": 1.0, "mostly_on": ["Hf143", "Hf269"]}], "bader_electrons_gained_by_the_electrode": 0.52, "bader_charges": {"Hf269": 2.43, "Hf143": 2.49, "Hf223": 2.72}, "their_changes_from_the_clean_stack": {"Hf269": -0.34, "Hf143": -0.25, "Hf223": -0.01}, "spin_on_the_near_atoms_muB": 0.9, "shift_of_the_oxide's_bands_eV_by_distance_from_that_interface": {"5 Å": -0.09, "8 Å": -0.17, "11 Å": -0.14, "13 Å": -0.11, "16 Å": -0.08}}, "LAK": {"oxide_edges_nearest_the_defect_in_the_clean_stack_eV": {"valence": -3.31, "conduction": 1.27}, "those_edges_as_the_layer_of_defects_shifts_them_eV": {"valence": -3.33, "conduction": 1.26}, "peaks_that_it_adds_in_that_gap": [{"eV": -1.0, "state": "filled", "states_on_the_near_atoms": 1.7, "mostly_on": ["Hf269", "Hf143", "Hf223"]}, {"eV": 1.08, "state": "empty", "states_on_the_near_atoms": 1.5, "mostly_on": ["Hf143", "Hf269", "Hf223"]}], "bader_electrons_gained_by_the_electrode": -0.02, "bader_charges": {"Hf269": 2.36, "Hf143": 2.3, "Hf223": 2.34}, "their_changes_from_the_clean_stack": {"Hf269": -0.42, "Hf143": -0.44, "Hf223": -0.38}, "spin_on_the_near_atoms_muB": 0.0, "shift_of_the_oxide's_bands_eV_by_distance_from_that_interface": {"5 Å": -0.02, "8 Å": -0.03, "11 Å": -0.05, "13 Å": -0.03, "16 Å": -0.02}}, "r²SCAN": {"oxide_edges_nearest_the_defect_in_the_clean_stack_eV": {"valence": -3.17, "conduction": 1.28}, "those_edges_as_the_layer_of_defects_shifts_them_eV": {"valence": -3.19, "conduction": 1.25}, "peaks_that_it_adds_in_that_gap": [{"eV": -0.83, "state": "filled", "states_on_the_near_atoms": 1.7, "mostly_on": ["Hf269", "Hf143", "Hf223"]}, {"eV": 0.95, "state": "empty", "states_on_the_near_atoms": 1.0, "mostly_on": ["Hf143", "Hf269"]}], "bader_electrons_gained_by_the_electrode": -0.01, "bader_charges": {"Hf269": 2.33, "Hf143": 2.27, "Hf223": 2.31}, "their_changes_from_the_clean_stack": {"Hf269": -0.4, "Hf143": -0.42, "Hf223": -0.37}, "spin_on_the_near_atoms_muB": 0.0, "shift_of_the_oxide's_bands_eV_by_distance_from_that_interface": {"5 Å": -0.02, "8 Å": -0.03, "11 Å": -0.05, "13 Å": -0.03, "16 Å": -0.02}}}, "run_times": ["search of the defect's forms with the learned potential PET-MAD, 5 runs (312 to 314 atoms): 271 to 797 s each on 16 vCPUs (AMD EPYC, Intel Xeon).", "relaxation with r²SCAN, 20 runs (312 to 314 atoms): 172 to 3,493 s each on 32 vCPUs (AMD EPYC, Intel Xeon).", "single point with r²SCAN, 13 runs (312 to 314 atoms): 462 to 2,723 s each on 32 vCPUs (AMD EPYC, Intel Xeon).", "relaxations with a learned potential, and not DFT, 5 runs (312 to 314 atoms): 10 to 17 s each on one shared H100.", "single point with HSE06, 7 runs (312 to 314 atoms): 294 to 402 s each on one H200.", "relaxation with HSE06, 7 runs (312 to 313 atoms): 64 to 550 s each on one H200.", "single point with HSE06 (313 atoms): 336 s on one H100.", "single point with LAK, 7 runs (312 to 314 atoms): 1,444 to 4,454 s each on 32 vCPUs (AMD EPYC, Intel Xeon).", "survey of an interstitial's places with the learned potential PET-MAD, 2 runs (314 atoms): 251 to 405 s each on 16 vCPUs (AMD EPYC).", "single point with PBEsol, 5 runs (312 to 314 atoms): 758 to 2,177 s each on 32 vCPUs (AMD EPYC)."]}